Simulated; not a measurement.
{"formula": "Cs2CeO3", "space_group": "Cmc2_1", "property": "relaxed structure and formation energy", "method": {"name": "r²SCAN", "program": "dft", "known_error": "On oxides and halides in our tests, it missed measured formation enthalpies by 0.07 eV per atom and volumes by 1% on average."}, "notes": ["A learned potential took the relaxation's first steps, and DFT finished it. No distortion of lower symmetry was looked for, except any that an order of spins or orbitals brings, so the crystal may be unstable against one.", "The hull is built from a list of measured and predicted phases of these elements, in the same method. Most of those were relaxed by a learned potential and then loosely by DFT, which in a few left the potential's cell as it was.", "A label such as O1 counts that element's sites, in the structure's order.", "The formation energy is relative to bcc Cs, fcc Ce and O₂ molecules.", "The relaxed crystal is itself among the listed phases, one from the Materials Project.", "The gap in r²SCAN is typically 20 to 30% too narrow, by our tests."], "structure": {"cell": {"a": 11.564, "b": 7.685, "c": 6.499}, "sites": [["Cs", "8b", 0.1652, 0.1423, 0], ["Ce", "4a", 0, 0.408, 0.471], ["O", "4a", 0, 0.1473, 0.4188], ["O", "8b", 0.1205, 0.486, 0.7294]], "relaxed_in": "r²SCAN", "before_relaxation": {"source": "a calculated one from the Materials Project", "space_group": "Cmc2_1", "cell": {"a": 11.548, "b": 7.719, "c": 6.484}, "sites": [["Cs", "8b", 0.1655, 0.1427, 0], ["Ce", "4a", 0, 0.4075, 0.4791], ["O", "4a", 0, 0.1467, 0.4344], ["O", "8b", 0.1208, 0.4883, 0.7364]]}}, "values": {"formation_energy_eV_per_atom": -2.525, "energy_above_hull_meV_per_atom": 0, "cohesive_energy_eV_per_atom": 4.83, "band_gap_eV": 2.58, "gap_is_direct": true, "least_direct_gap_eV": 2.58, "density_g_per_cm3": 5.22, "volume_Å3_per_atom": 24.06, "magnetic_order": "none", "dimensions_of_bonding": 3, "is_polar": true, "nearest_neighbours_Å": {"Ce–O": 2.03, "Cs–O": 2.98}, "neighbours": {"Cs": "6 O at 2.98 to 3.33 Å", "Ce": "5 O (1 at 2.03, 2 at 2.25 and 2 at 2.26 Å) [CeO₅ square pyramid]", "O1": "1 Ce at 2.03 Å and 4 Cs (2 at 2.98 and 2 at 3.33 Å)", "O2": "2 Ce at 2.25 and 2.26 Å (103° apart) and 4 Cs at 3.06 to 3.27 Å"}, "shortest_distances_of_other_pairs_Å": {"Ce–Ce": 3.54, "Cs–Cs": 3.82, "Cs–Ce": 3.9}, "lowest_mixture_of_other_formulas": [{"formula": "Cs4CeO4", "space_group": "P-1", "share_of_atoms": 0.75, "formation_energy_eV_per_atom": -2.078, "structure_is_by_analogy": true}, {"formula": "CeO2", "space_group": "Fm-3m", "share_of_atoms": 0.25, "formation_energy_eV_per_atom": -3.718, "structure_is_from": "the Materials Project"}], "energy_above_that_mixture_meV_per_atom": -37}, "notes_on_the_results": {"notes": ["Through its 5 O, Ce shares edges with 2 Ce. That count leaves out Cs.", "Learned potentials relaxed some other structures of this formula and put them higher, and DFT didn't calculate them, so one may still be lower. The nearest are in space groups C2/m and C222_1, and are estimated to lie about 25 and 95 meV per atom higher.", "No moments survive from a start with parallel spins.", "The band gap is direct, at a point near k = (0, 0.25, 0.25). The conduction bands are as low at the zone-boundary point k = (1, 0, 0), to within 0.01 eV. Here k is in the reciprocal axes of the conventional cell."]}, "run_times": {"relaxation_and_ground_state": ["r²SCAN single point, 2 runs (12 atoms): 49 s (36 k-points, spin-polarised) and 62 s (144 k-points) on 4 vCPUs (Intel Xeon Platinum 8488C).", "r²SCAN relaxation (12 atoms, 36 k-points, 9 steps): 71 s on 4 vCPUs (Intel Xeon 6975P-C).", "r²SCAN single point with band energies, 2 runs (12 atoms, 36 k-points): 49 s (bands at 54 k-points) and 58 s (bands at 37 k-points) on 4 vCPUs.", "Together these used 19 vCPU-minutes."]}}